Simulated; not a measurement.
{"formula": "Fr3Cu2Cl6", "space_group": "I4/mmm", "property": "magnetic ground state among collinear orders", "method": {"name": "r²SCAN+rVV10", "program": "dft", "known_error": "On oxides and halides that come out as metals without a U in our tests, it told rightly whether a magnet has a net moment or is an antiferromagnet in 25 of 44, and gave moments to 32 of 38 that have no magnetic order."}, "notes": ["The moments are spins alone, and a site's is that within a sphere whose radius is about 0.4 of its atom's shortest bond.", "A label such as Cl2 counts that element's sites, in the structure's order.", "The values with spin–orbit coupling rest on a further run, with no atom moved and the spins started along c. All the others leave it out.", "Nearly all the compounds of Fr from which the hull is built are copies of like elements' compounds, so a missing competing phase is likelier than usual.", "r²SCAN binds monovalent Cu in halides too weakly against divalent Cu and the metal, by 0.3 to 0.5 eV for each Cu atom in our tests against measurement. So it makes the real CuCl, CuBr and CuI unstable, and halides with less Cu too stable.", "Without a U, r²SCAN+rVV10 can turn an insulating oxide or halide with moments into a metal.", "r²SCAN+rVV10 can give a metal moments that are too large, or that the real one lacks, and can choose the wrong order."], "caution": "Some of these results are doubtful; see the notes after them.", "values": {"magnetic_order": "antiferromagnetic", "kind_of_order_is_decided_in_this_method": true, "net_moment_μB_per_formula_unit": 0.0, "site_moments_μB": {"Cu": [0.25, -0.25], "Cl2": [0.04, -0.04, 0.0]}, "with_spin_orbit": {"sizes_of_spin_moments_μB": {"Cu": 0.24}}, "without_it_on_the_same_k_points": {"sizes_of_spin_moments_μB": {"Cu": 0.24}}, "list_of_orders": [{"order": "the ground state's order (spins opposed in half of the Cu–Cu pairs at 4.84 Å, none at 6.00 Å and half at 8.87 Å)", "energy_meV_per_magnetic_atom": -39}, {"order": "spins opposed in half of the Cu–Cu pairs at 4.84 Å, all at 6.00 Å and half at 8.87 Å", "energy_meV_per_magnetic_atom": -39}, {"order": "no moments", "energy_meV_per_magnetic_atom": -29}, {"order": "parallel spins", "energy_meV_per_magnetic_atom": 0}]}, "structure": {"cell": {"a": 4.841, "c": 28.352}, "sites": [["Fr", "2a", 0, 0, 0], ["Fr", "4e", 0, 0, 0.1839], ["Cu", "4e", 0, 0, 0.3943], ["Cl", "4e", 0, 0, 0.31], ["Cl", "8g", 0, 0.5, 0.0901]], "relaxed_in": "r²SCAN+rVV10", "starting_structure": "a guess, made by putting other elements into another crystal's structure, with its cell estimated from like compounds, by learned potentials and a fit to DFT's volumes"}, "ground_state": {"method": "r²SCAN+rVV10", "program": "dft", "energy_above_hull_meV_per_atom": 36}, "notes_on_the_results": {"notes": ["By their coarse meshes of k-points, the list's energies can be several meV off.", "Spins are opposed in half of the Cu–Cu pairs at 4.84 Å and in none at 5.99 Å. The spins form (101) layers 1.0 to 3.8 Å apart, two up and two down. The pairs that Cl bridges at over 140° are Cu–Cl–Cu at 4.84 Å (159°), half opposed.", "This is the lowest state found from nine collinear starts. The list's distances and energies, per Cu, are from rougher runs with fewer k-points, on the structure relaxed from parallel spins. With the two compared states relaxed and with the full k-points, this state lies 24 meV per Cu below parallel spins. The list leaves out further states, from 0.0 up.", "In its magnetic order, a distortion shifts atoms by up to 0.02 Å, which is averaged out in the structure that is given."]}}